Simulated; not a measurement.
{"formula": "NiRh3B2", "space_group": "Ibam", "property": "electric field gradients and quadrupole couplings", "method": {"name": "r²SCAN", "program": "our DFT code", "known_error": "In our tests on 74 crystals, none a known magnet or with a U, 83 quadrupole couplings lay typically 10% from the measured ones, but small ones can be far off, and in four salts with nearly degenerate d orbitals Fe's Mössbauer splittings were mostly 1.6 to 3 times too large."}, "notes": ["The gradients are for atoms at rest. Vzz is the tensor's principal value of largest size. A coupling is the size of eQVzz/h, for the isotope's tabulated quadrupole moment Q (Stone, IAEA, INDC(NDS)-0833, 2021). A site's number counts its element's sites in the structure's order.", "The gradient at Ni is less sure than the known error says. In our repeats of gradients over 0.3 × 10²¹ V/m² that passed our other checks, our DFT code's and VASP's sizes differed by over a quarter at 17 of 48 sites of Ni and 12 of 44 of Ir, against 4% of all others."], "caution": "Some of these results are doubtful; see the notes after them.", "structure": {"cell": {"a": 5.092, "b": 9.903, "c": 5.383}, "sites": [["Ni", "4c", 0, 0, 0], ["Rh", "4b", 0.5, 0, 0.25], ["Rh", "8g", 0, 0.2233, 0.25], ["B", "8j", 0.1981, 0.3593, 0]], "relaxed_in": "r²SCAN", "starting_structure": "a calculated one from the Alexandria database"}, "values": {"sites": {"Ni": {"Vzz_1e21_V_per_m2": -2.51, "asymmetry": 0.52, "isotope": "61Ni", "quadrupole_coupling_size_MHz": 9.83, "highest_NQR_line_MHz": 5.13}, "Rh1": {"Vzz_1e21_V_per_m2": -5.22, "asymmetry": 0.6}, "Rh2": {"Vzz_1e21_V_per_m2": -2.81, "asymmetry": 0.63}, "B": {"Vzz_1e21_V_per_m2": 0.07, "asymmetry": 0.67, "Vzz_axis": "along c", "isotope": "11B", "quadrupole_coupling_size_MHz": 0.068, "highest_NQR_line_MHz": 0.037}}}, "ground_state": {"method": "r²SCAN", "program": "our DFT code", "energy_above_hull_meV_per_atom": 35, "magnetic_order": "antiferromagnetic", "kind_of_order_is_decided_in_this_method": false}, "notes_on_the_results": {"notes": ["By Löwdin's projections, B's p orbital along the axis of Vzz holds 0.84 electrons, and the two across it 0.86 each on average. These counts move charge from anions to cations, so they compare only between sites with like neighbours, and to about 0.03 electron. In our tests an imbalance of under 0.2 electron followed the gradient poorly.", "At Ni, Rh1 and Rh2, a coarser mesh of k-points may change the gradient by up to a quarter, or by 0.04 × 10²¹ V/m² where it is small.", "The gradients are those of the magnetic state, whose order, uneven filling of the orbitals or slight distortion can give a site a gradient or an asymmetry that the structure's symmetry forbids. Where it makes a site's atoms differ, the largest is given. Vzz runs from +0.063 to +0.069 at B and from −2.51 to −2.36 at Ni. An NQR line leaves out the hyperfine field of that order, which would split it.", "The remaining notes are on the crystal's structure and ground state.", "Another structure of this formula, one from Alexandria in space group C2/m, lies 21 meV per atom below the crystal.", "The magnetic order is undecided, since the lowest states are too close to rank with confidence. DFT often gives a metal weak moments that the real one lacks, so this one's may not be real."]}, "run_times": {"this_property": ["Our DFT code, r²SCAN single point with electric field gradients, 2 runs (24 atoms, spin-polarised): 84 s (375 k-points) and 2.5 min (720 k-points) on 16 vCPUs (AMD EPYC).", "Our DFT code, r²SCAN single point (24 atoms, 500 k-points, spin-polarised): 83 s on 16 vCPUs (AMD EPYC).", "Together these used 84 vCPU-minutes."]}}